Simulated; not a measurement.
{"formula": "GdTl3", "space_group": "Pm-3m", "property": "surface energy and work function", "of": {"face": "(1 0 0)", "terminations": ["GdTl, with 2 Tl at 2.37 Å beneath it as cut", "2 Tl, with GdTl at 2.37 Å beneath it as cut"]}, "method": {"name": "r²SCAN on a slab", "program": "dft", "known_error": "In our r²SCAN tests on four faces of Fe and Ni, work functions were 0.25 to 1.0 eV too low, and Fe's mean surface energy matched measurement; other magnets' are untested."}, "notes": ["The slab was started in the crystal's magnetic order, and no other was tried at the face.", "The surface stress is rough: in our test on one face of a metal, it went from 0.8 to 1.9 N/m with the mesh and the thickness.", "The moments are sizes, for each element's outermost atoms, however deep those lie. Each is within a sphere whose radius is about 0.4 of its atom's shortest bond, so a change in that bond at the face changes the value by that alone.", "The cut breaks 17.7 Gd–Tl (3.36 Å) and 17.7 Tl–Tl (3.36 Å) bonds per nm², for the two new faces together.", "The slab's two sides differ, so its energy and stress are their means, and any pair of numbers is in the order of the terminations.", "The slab is bare and stoichiometric. A learned potential (PET-OMat, with Tb for Gd) chose its cut and starting positions, from which r²SCAN relaxed it, with its middle held. A reconstruction may have been missed, and no other thickness was tried.", "The values leave out spin–orbit coupling.", "The remaining notes are on the crystal's structure and ground state.", "r²SCAN can choose the wrong magnetic order in a metal."], "structure": {"cell": {"a": 4.749}, "sites": [["Gd", "1a", 0, 0, 0], ["Tl", "3c", 0, 0.5, 0.5]], "relaxed_in": "r²SCAN", "starting_structure": "a measured one from the Crystallography Open Database", "slab": {"atoms": 24, "thickness_A": 14.2, "surface_cell": {"a": 6.72, "b": 6.72, "gamma": 90.0}}}, "values": {"mean_surface_energy_J_per_m2": 0.7, "work_function_eV": [3.42, 4.05], "mean_tensile_surface_stress_averaged_over_directions_N_per_m": 1.5, "outer_atoms_move_out_from_slab_middle_A": [{"Gd": -0.17, "Tl": 0.25}, {"Tl": 0.19}], "moment_within_spheres_of_topmost_atoms_μB": [{"Gd": 7.35}, {"Gd": 7.26}], "their_moment_within_spheres_in_the_crystal_μB": [{"Gd": 7.23}, {"Gd": 7.23}]}, "ground_state": {"method": "r²SCAN", "program": "dft", "energy_above_hull_meV_per_atom": 0, "magnetic_order": "antiferromagnetic"}, "run_times": {"this_property": ["The learned potential PET-OMat, first guess at the structure, which DFT may not use (8 atoms): 6 s on 4 vCPUs (Intel Xeon).", "The learned potential PET-OMat, screening and relaxations of candidate slabs, 3 runs (at most 96 atoms): from 29 s (1 face) to 73 s (9 faces) on 16 vCPUs, summing to 2.3 min.", "r²SCAN relaxation in a fixed cell, 4 runs (spin-polarised, cell with vacuum): from 59 s (16 atoms, 48 k-points, 5 steps) to 4.0 min (32 atoms, 24 k-points, 5 steps) on 16 vCPUs (Intel Xeon), summing to 7.5 min.", "r²SCAN single point, 8 runs (spin-polarised): from 18 s (8 atoms, 1,134 k-points) to 2.8 min (32 atoms, 54 k-points, cell with vacuum) on 16 vCPUs (Intel Xeon), summing to 9.0 min.", "Together these used 5.0 vCPU-hours.", "These runs were for 4 cuts of its faces together."]}}